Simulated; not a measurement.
{"formula": "Mg2NiPdAs2", "space_group": "Ibam", "property": "optical response and colour of a metal", "method": {"name": "r²SCAN", "program": "dft", "known_error": "In our tests on 21 metals, its reflectance near 633 nm missed the measured one by 4 percentage points in the median, but by 19 to 28 in copper, TiN and AuAl₂, and in an earlier test by 38 in VN."}, "notes": ["The spectrum is that of independent particles, without local fields or spin–orbit coupling. The free electrons' damping isn't calculated, but taken as 0.1 eV. The transitions between bands are smeared by 0.1 eV, and their lifetimes, which would smooth peaks and dips, are left out.", "A reflectance is a flat surface's at normal incidence, and the colour is that of its mirror reflection in daylight. They and ε are means over polarisations. The film is free-standing and has that mean ε, and the sunlight is AM1.5G. The sphere is far smaller than the wavelength, and a value for a range is a mean over photon energy. The dip is the lowest clear local minimum from 390 to 750 nm, and its place is only rough.", "The lowest plasmon is taken as the first energy at which ε₁ rises through zero with an ε₂ under 2, or under 5 if that zero is sharp. The strongest peak of energy loss can lie far higher."], "values": {"unscreened_plasma_energy_of_free_electrons_eV": 3.16, "least_unscreened_plasma_energy_over_polarisations_eV": 2.58, "polarisation_of_plasmon_and_onset": "along c", "lowest_plasmon_eV": 1.7, "interband_onset_eV": null, "width_of_clear_window_above_plasmon_eV": 0.0, "reflectance_percent": {"450 nm": 36, "550 nm": 31, "633 nm": 21, "650 nm": 19}, "permittivity_at_633_nm": {"ε1": 4.4, "ε2": 4.0}, "dip_in_reflectance": {"wavelength_nm": 660, "reflectance_percent": 19}, "interband_ε2": {"0.5 eV": 51, "0.75 eV": 34, "1 eV": 21, "1.25 eV": 14, "1.5 eV": 6.4, "2 eV": 4.0, "3 eV": 11, "5 eV": 8.4}, "colour_CIELAB": {"L*": 61, "a*": -5, "b*": -10, "C*": 11}, "sunlight_absorbed_by_an_opaque_piece_percent": 53, "daylight_through_a_10_nm_film_percent": 52, "width_of_hyperbolic_range_eV": 0.0, "absorption_of_a_small_sphere_in_water_um2_per_um3": {"400 to 700 nm": 12, "700 to 1350 nm": 15}, "mean_interband_ε2_from_800_to_2500_nm": 23}, "structure": {"cell": {"a": 5.756, "b": 12.09, "c": 5.729}, "sites": [["Mg", "8j", 0.2378, 0.3444, 0], ["Ni", "4a", 0, 0, 0.25], ["Pd", "4b", 0.5, 0, 0.25], ["As", "8j", 0.2176, 0.1239, 0]], "relaxed_in": "r²SCAN", "starting_structure": "a calculated one from the Alexandria database"}, "ground_state": {"method": "r²SCAN", "program": "dft", "energy_above_hull_meV_per_atom": 58, "magnetic_order": "none"}, "notes_on_the_results": {"notes": ["The free electrons' plasma energy is 3.16 eV (3.3 along a, 2.6 along b and 3.5 along c). The plasmon is given for light polarised along c, where the crystal conducts best. With the transitions between bands, the lowest plasmon lies at 1.70 eV, where that polarisation's ε₁ rises through zero and ε₂, with the free electrons' part, is 4.0. With such a loss a zero counts only if its width is under a fifth of its energy, and this one's width is 0.32 eV. By axis, the lowest plasmons are: none under 8 eV (a zero at 1.66 eV is too damped) along a, 1.78 eV along b and 1.70 eV along c.", "Up to 8 eV, the mean ε₂ of the transitions between bands has a local peak of 14 at 3.5 eV. For light polarised along c, the ε₂ of the transitions between bands is already over 1 at 0.3 eV, the lowest energy that is looked at, so no onset is given. It is over 1 at the plasmon, so no clear window, in which it would stay under 1, opens there.", "At 633 nm, by axis, ε is 4.5 + 5.8i along a, 3.8 + 1.8i along b and 5.0 + 4.2i along c. Depending on the polarisation, it reflects 26% along a, 13% along b and 22% along c, a contrast of 13 points.", "Between 0.5 and 5 eV, a small sphere of it in water absorbs with its most prominent peak at 1.63 eV, where its cross-section for each volume is 35 μm² per μm³ and ε is −3.9 + 4.2i for the polarisation that absorbs most. By 5 eV that cross-section has risen further, to 50. The sphere's plasmon needs ε₁ near −3.5 and a small ε₂.", "From 5.83 eV to 6.52 eV, ε₁ is negative for one polarisation and positive for another, and that is the widest of several such stretches. But to count as hyperbolic it has to be larger in size than ε₂ in both, and no such range is 0.05 eV wide. Within that stretch it comes nearest at 6.40 eV, where ε is −0.33 + 7.7i along a, 0.77 + 9.4i along b and −0.83 + 9.4i along c."]}, "run_times": {"this_property": ["r²SCAN single point with independent-particle optics (12 atoms, 288 k-points, 144-point k-mesh for the optics, 167 bands, k·p interpolation between the k-points): 77 s on 4 vCPUs (AMD EPYC)."]}}